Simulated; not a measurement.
{"capacitor": "A film of wurtzite Al₀.₆₇Sc₀.₃₃N (0001), 8 cation planes thick, at the polar bulk's lattice, between Au(001) electrodes", "model": "It's a periodic stack at 0 K, which starts as one domain with abrupt, coherent interfaces, though the search may move their outermost anions. One slab of the electrode joins the film's top to the next image's bottom, which shorts the capacitor. The cell's area is 82.9 Å², each plane has 9 of the film's cations, and the electrodes are strained onto it. The alloy is one ordered arrangement, with the same composition in every layer, and its rarer cations in zigzag chains of neighbours across the film, so its gap can differ from a random alloy's. Unless a change is named, the film starts stoichiometric, in whole bilayers. Polarisation is counted from the flat, layered form's, so it points to the metal-polar face.", "method": "Plane-wave PAW DFT in VASP 6.6.1 at 520 eV, with 3 irreducible k-points, Gaussian smearing of 0.15 eV and no spin. For each face the learned potential PET-MAD proposed structures, from a basin-hopping search of the registry and the outermost atoms' places, at one orientation of the electrode. Where it found several low ones, they were ranked by three DFT steps each, in a film of 6 cation planes whose middle was held as in the bulk. The whole stack's atoms and its third cell vector were then relaxed in r²SCAN+rVV10, with PET-MAD proposing the steps. Every other method is a single point on that structure. A barrier is the distance from the Fermi level to the film's band edge, extrapolated to its outermost cations along the straight line of the electrostatic potential at its middle's atoms, whose slope is the field. In a polar (001) fluorite that line is fitted with a tail from each face, which falls to 31% a plane, so its field is the one that the middle would have without the faces' distortions. r²SCAN+rVV10's edges are those of a crystal that repeats the film's middle, on a Γ-centred mesh and without spin–orbit coupling. Each other method's edges are those, moved by its difference from r²SCAN+rVV10 in the bulk. r²SCAN+rVV10, PBEsol, LDA and RPBE, whose gaps are too small, are each self-consistent in the whole stack, as is TASK, whose gap is wider. The values with HSE06's edges keep r²SCAN+rVV10's potential and Fermi level in the stack. The polarisation is the Berry phase of the crystal that repeats the middle, and the displacement field adds the electrons' response to the film's field, by PBEsol's optical permittivity. A layer's offset is null where it lacks a fifth or more of the bulk's anions. A contact is a pair within 1.2 times the sum of its covalent radii, and isn't a bond where anions lie between two metals.", "known_errors": "These ideal interfaces miss our marks against measured ones, which are rough, oxidised and full of defects. Our 52 barriers with HSE06's edges are a mean of 0.6 eV (28%) off, counting three that we couldn't calculate as wholly wrong, and their changes between electrodes 0.47 eV (94%), with 71% of signs right. In GaN the Fermi level always came out too near the valence band, by up to 1.2 eV. In our own tests, HSE06 in the whole stack differed from its edges alone by a mean of 0.15 eV, and by up to 0.7 (25%). An electrode twice as thick moved two stacks' barriers by up to 0.07 eV (3%), and Quantum ESPRESSO matched VASP's PBEsol barriers to a mean of 0.01 eV (under 1%). The barriers' changes on switching also miss our mark. Eight are a mean of 0.7 eV (130%) from measured ones, which is worse than guessing no change. SrRuO₃'s screening length on BaTiO₃ is 2.1 and 3.4 times two measured ones. An electrode twice as thick moved two stacks' changes by 0.05 eV (14 and 10%). Faces of nearly the same energy can have very different barriers, and the search can miss a lower one. Between HfO₂, Hf₀.₅Zr₀.₅O₂ and ZrO₂ on one electrode, beyond the usual shift between those films, 30% of the barriers differed by over 0.25 eV (14% of their mean), and the worst by 2.5 eV, which can reverse the change on switching. So such a difference may come from the face that was found, and not from the film or electrode.", "the_film's_bulk": {"lattice": "stress-free", "atoms_in_its_cell": 12, "that_cell's_r²SCAN+rVV10_edges_A": [5.636, 5.657, 4.96], "angles_deg": [90.0, 90.0, 119.9], "gaps_eV": {"r²SCAN+rVV10": 3.28, "PBEsol": 2.8, "LDA": 2.75, "RPBE": 2.94, "TASK": 3.93, "HSE06": 4.2}, "the_polar_phase's_r²SCAN+rVV10_polarisation_across_the_film_uC_per_cm2": 106.3, "its_PBEsol_optical_permittivity": 5.7}, "the_electrodes": {"crystal": "fcc Au", "face": "Au(001)", "r²SCAN+rVV10_bulk_a_b_c_A": [4.112, 4.112, 4.112], "principal_strains_to_fit_the_film_percent": [1.2, -3.1], "atomic_planes": 5, "atoms_in_its_first_plane": {"Au": 10}}, "on_switching": {"about": "The downward state is the upward one inverted. Each polarity has its own lowest interfaces, so these include any change in their bonding or registry, which a real electrode may not follow. The effective screening length is ε₀ times the barrier's change over the displacement field's, and is negative where that bonding outweighs the imperfect screening.", "either_electrode": {"electron_barrier_with_the_polarisation_pointing_away_less_towards_it_eV": {"the_methods_agree_in_sign": "yes", "PBEsol_on_a_finer_k-mesh": 0.55}}}, "polarised_upwards": {"outcome": "It stays polar, with 95% of the bulk's polarisation across its middle.", "between_the_outermost_cation_planes_A": 17.29, "barriers_at_the_bottom_and_top_eV": {"HSE06's edges on r²SCAN+rVV10's line-up": {"for_electrons": [2.36, 1.75], "for_holes": [1.64, 2.25]}, "r²SCAN+rVV10": {"for_electrons": [2.02, 1.41], "for_holes": [1.07, 1.68]}, "PBEsol": {"for_electrons": [1.69, 1.13], "for_holes": [0.91, 1.47]}, "LDA": {"for_electrons": [1.66, 1.09], "for_holes": [0.89, 1.47]}, "RPBE": {"for_electrons": [1.8, 1.21], "for_holes": [0.95, 1.54]}, "TASK": {"for_electrons": [2.53, 1.85], "for_holes": [1.21, 1.88]}, "PBEsol_on_a_finer_k-mesh": {"for_electrons": [1.73, 1.19], "for_holes": [0.87, 1.42]}}, "r²SCAN+rVV10_in_the_middle": {"upward_polarisation_of_its_structure_at_no_field_uC_per_cm2": 101.3, "upward_displacement_field_uC_per_cm2": 99.6, "strain_across_the_film_percent": -0.5}, "r²SCAN+rVV10_cation_planes_from_the_bottom": {"height_A": [0.0, 2.47, 4.94, 7.4, 9.87, 12.33, 14.78, 17.29], "cations'_offset_above_their_layer's_anions_A": [0.41, 0.47, 0.48, 0.48, 0.48, 0.47, 0.47, 0.52], "that_offset_in_the_bulk_A": [0.5, 0.5, 0.5, 0.5, 0.5, 0.5, 0.5, 0.5], "states_at_the_Fermi_level_per_eV_and_cation": [0.0063, 0.003, 0.00031, 9.1e-05, 0.00012, 0.0005, 0.0045, 0.022], "cations'_mean_Bader_charge_e": [2.24, 2.24, 2.24, 2.24, 2.24, 2.24, 2.24, 2.2]}, "r²SCAN+rVV10_interfaces": {"bottom": {"outermost_cations_to_the_electrode's_first_plane_A": 2.59, "that_plane's_buckling_A": 0.52, "outermost_non-metals'_heights_beyond_those_cations_A": {"N": [0.16, 0.18, 0.32, 0.46, 0.48, 0.5, 0.51, 0.53, 0.54]}, "contacts_from_the_film_to_the_electrode": [{"pair": "N–Au", "per_nm2": 10.9, "shortest_and_mean_A": [2.13, 2.21]}, {"pair": "Al–Au", "per_nm2": 4.8, "shortest_and_mean_A": [2.91, 2.92]}, {"pair": "Sc–Au", "per_nm2": 9.6, "shortest_and_mean_A": [2.93, 3.11]}], "Bader_charge_of_the_electrode's_nearer_half_e_per_nm2": 0.83, "outermost_non-metals'_mean_Bader_charges_e": {"N": -1.89}, "search": "PET-MAD relaxed 192 structures, and DFT tried 2. In J/m² over the chosen one they had 0.01, 0.00 in r²SCAN+rVV10, roughly, and -0.01, 0.00 on PET-MAD."}, "top": {"outermost_cations_to_the_electrode's_first_plane_A": 2.48, "that_plane's_buckling_A": 0.25, "outermost_non-metals'_heights_beyond_those_cations_A": {"N": [-0.56, -0.55, -0.54, -0.54, -0.52, -0.52, -0.51, -0.51, -0.47]}, "contacts_from_the_film_to_the_electrode": [{"pair": "Al–Au", "per_nm2": 9.6, "shortest_and_mean_A": [2.57, 2.72]}, {"pair": "Sc–Au", "per_nm2": 9.6, "shortest_and_mean_A": [2.72, 3.09]}], "Bader_charge_of_the_electrode's_nearer_half_e_per_nm2": -4.6, "outermost_non-metals'_mean_Bader_charges_e": {"N": -2.21}, "search": "PET-MAD relaxed 192 structures, and DFT tried 2. In J/m² over the chosen one they had 0.00, 0.29 in r²SCAN+rVV10, roughly, and 0.00, 0.32 on PET-MAD."}}, "r²SCAN+rVV10_structure": {"formula": "Sc24N72Al48Au50", "cell_A": [[5.636, 0.0, 0.0], [-2.818, 14.715, 0.0], [-0.506, 6.845, 30.804]], "only_these_atoms_are_printed": "those from 0.7 Å inside the outermost cations' planes to 3.7 Å outside", "atoms_x_y_z_A": "Au 1.75 4.94 -2.91; Au 4.48 1.71 -2.64; Au -1.15 8.07 -2.63; Au 1.89 13.28 -2.60; Au 1.65 7.61 -2.59; Au 4.58 4.90 -2.59; Au 1.64 2.27 -2.59; Au -1.02 11.30 -2.58; Au 1.81 10.36 -2.43; Au -0.93 14.24 -2.39; N 1.71 6.73 -0.54; N 1.72 3.09 -0.53; N -1.11 8.02 -0.51; N 4.53 1.80 -0.50; N 1.77 12.97 -0.48; N -1.05 11.57 -0.46; N -0.86 4.91 -0.32; N 1.98 9.86 -0.18; N -0.83 14.68 -0.16; Sc 2.69 4.91 -0.13; Sc -0.10 9.78 -0.07; Sc 5.54 0.04 -0.06; Al -0.06 3.24 0.00; Al -0.06 6.58 0.00; Al 2.76 8.16 0.04; Al 2.77 1.67 0.06; Al -0.01 13.01 0.08; Al 2.81 11.52 0.08; N 2.84 1.77 16.74; N 0.02 12.95 16.74; N 0.02 3.14 16.75; N 2.84 11.59 16.75; N 0.00 6.67 16.77; N 2.64 4.91 16.78; N 2.82 8.05 16.78; N -0.19 9.82 16.78; N 5.43 0.01 16.82; Al 1.84 3.27 17.24; Al -0.98 11.46 17.25; Al -1.00 8.19 17.26; Sc 1.86 0.01 17.27; Al 1.82 6.53 17.27; Al 4.63 1.66 17.30; Al 1.81 13.08 17.32; Sc 1.83 9.84 17.36; Sc 4.65 4.89 17.37; Au 4.13 2.83 19.68; Au 1.30 14.61 19.69; Au 1.31 11.72 19.72; Au 1.33 2.89 19.74; Au 1.28 5.90 19.74; Au -1.51 8.81 19.75; Au -1.50 11.70 19.75; Au 4.08 5.95 19.88; Au 1.29 8.77 19.90; Au -1.52 14.62 19.93"}}, "run_times": ["r²SCAN+rVV10 relaxation of the film's bulk crystal in VASP (12 atoms): 1,844 s on 32 vCPUs (AMD EPYC).", "r²SCAN+rVV10, PBEsol, LDA, RPBE, TASK band edges of the film's bulk crystal in VASP (12 atoms): 82 s on 32 vCPUs (Intel Xeon).", "HSE06 band edges of the film's bulk crystal in VASP (12 atoms): 927 s on 32 vCPUs (AMD EPYC).", "r²SCAN+rVV10 Berry phases and PBEsol optical permittivity of the film's bulk crystal in VASP (12 atoms): 672 s on 32 vCPUs (AMD EPYC).", "r²SCAN+rVV10 relaxation of an electrode's bulk crystal in VASP (4 atoms): 206 s on 16 vCPUs (AMD EPYC).", "search for an interface's structure with the learned potential PET-MAD, 2 runs (122 atoms): 468 to 656 s each on 32 vCPUs (AMD EPYC, Intel Xeon).", "first relaxation of a capacitor with the learned potential PET-MAD, 4 runs (158 to 194 atoms): 18 to 26 s each on 8 vCPUs (AMD EPYC, Intel Xeon).", "r²SCAN+rVV10 relaxation of a capacitor in VASP, with steps from PET-MAD, 5 runs (158 to 194 atoms): 3,309 to 10,872 s each on 32 vCPUs (AMD EPYC, Intel Xeon).", "r²SCAN+rVV10 single point of a capacitor in VASP, with Bader charges by critic2 (194 atoms): 2,160 s on 32 vCPUs (Intel Xeon).", "PBEsol, LDA, RPBE single points of a capacitor in VASP (194 atoms): 2,294 s on 32 vCPUs (Intel Xeon).", "PBEsol single point of a capacitor in VASP (194 atoms): 1,759 s on 32 vCPUs (AMD EPYC).", "r²SCAN+rVV10 single point of a capacitor with spin in VASP (194 atoms): 4,857 s on 32 vCPUs (AMD EPYC).", "TASK single point of a capacitor in VASP (194 atoms): 2,590 s on 32 vCPUs (AMD EPYC).", "r²SCAN+rVV10 band edges and Berry phase of a crystal that repeats the film's middle in VASP (12 atoms): 90 s on 32 vCPUs (AMD EPYC)."]}